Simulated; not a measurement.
{"formula": "RhSi3As2", "space_group": "P1", "property": "band gap", "method": {"name": "HSE06, without phonons or spin–orbit coupling, but for the values that name the coupling", "program": "dft", "known_error": "In our tests on 13 compounds of Ru, Rh or Os without moments, to which it gave under 2.3 eV, HSE06's gap was always wider than the measured one, by 0.35 eV on average."}, "notes": ["HSE06's band edges were sought on its k-mesh, at points where the ground state's bands lie at or near their edges, and where its own levels pointed to a narrower gap. So a place that symmetry doesn't fix is usually taken from those bands, and is only rough.", "Coordinates of k are in the reciprocal axes of the conventional cell."], "structure": {"cell": {"a": 5.244, "b": 5.693, "c": 7.748, "alpha": 95.5, "beta": 92.98, "gamma": 109.57}, "sites": [["Rh", "1a", 0, 0, 0], ["Rh", "1a", 0.1199, 0.2447, 0.3812], ["Si", "1a", 0.1827, 0.7357, 0.8247], ["Si", "1a", 0.3384, 0.0161, 0.2134], ["Si", "1a", 0.4621, 0.2827, 0.6188], ["Si", "1a", 0.7131, 0.6145, 0.0749], ["Si", "1a", 0.7811, 0.2516, 0.1603], ["Si", "1a", 0.8212, 0.8881, 0.4824], ["As", "1a", 0.3144, 0.3939, 0.889], ["As", "1a", 0.4284, 0.6604, 0.2974], ["As", "1a", 0.6249, 0.9789, 0.7437], ["As", "1a", 0.9144, 0.5305, 0.5597]], "relaxed_in": "r²SCAN", "starting_structure": "a calculated one from the Alexandria database"}, "values": {"band_gap_eV": 0.91, "gap_type": "indirect", "valence_top_at": "near k = (0.35, −0.61, 0.2)", "conduction_bottom_at": "near k = (0.38, −0.1, 0.36)", "least_direct_gap_eV": 1.31, "least_direct_gap_at": "near k = (0.36, −0.09, 0.32)", "band_gap_with_spin_orbit_eV": 0.9}, "ground_state": {"method": "r²SCAN", "program": "dft", "energy_above_hull_meV_per_atom": 77, "band_gap_eV": 0.56, "magnetic_order": "none"}, "notes_on_the_results": {"notes": ["The gap with spin–orbit coupling is HSE06's, less the 0.01 eV that the coupling takes from the gap in r²SCAN on this structure."]}, "run_times": {"this_property": ["HSE06 single point with band energies (12 atoms, 75 k-points, bands at 14 k-points): 53 s on 16 vCPUs (AMD EPYC).", "r²SCAN+SOC single point with band energies (12 atoms, 75 k-points, with a search for the band edges over many further k-points): 46 s on 16 vCPUs (AMD EPYC).", "Together these used 26 vCPU-minutes.", "Of these, the runs added for a study of the band edges with spin–orbit coupling (methods run: r²SCAN+SOC) used 12 vCPU-minutes.", "A calculation may also rest on runs that weren't added for it."]}}